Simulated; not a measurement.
{"formula": "Ca4NiSn8", "space_group": "Pmm2", "property": "orbital make-up of the electronic states", "method": {"name": "r²SCAN, with Löwdin's projections of the states", "program": "our DFT code", "known_error": "In our tests on 61 crystals, our DFT code and VASP agreed within 0.05 eV on a centre and 1 point on a share nine times in ten, but another choice of orbitals often changes a share by 10 to 60% of itself, and typically moves a centre by 0.1 eV, or by 0.3 for an early metal's d and 0.7 for a metal's p."}, "notes": ["Our DFT code projects the states on free atoms' orbitals, made orthogonal by Löwdin's method, and our own script averages over energy, so counts and shares are approximate.", "A shell's centre is the mean energy of the middle 80% of its filled states, over all its element's atoms, and its marks are the means around their 10% and 90% points. Its count includes its share of the bonds, so a formally empty shell has one too.", "Energies are from the Fermi level, and states are counted down to −12 eV, or −17 for Sn 5s and Sn 5p. A shell may have gaps between its marks, so its centre is a mean and needn't be a level. Weight in a distant band can pull a mark far out, and the centre too.", "Densities of states are of both spins, and are converged to about 5%, except beside narrow peaks and in dips. Those at the Fermi level are averaged over about 0.1 eV, so beside a steep edge they take in its tail.", "The rest of the states lies in shells that aren't named, such as most elements' outer s, or in no orbital, as between the atoms. Most metals' empty p shells aren't projected on, so their neighbours' counts and shares take in part of that weight.", "The empty d shell of Ca is projected on for the shares, and not for the counts.", "The d shell of Ca is wide enough to take in part of the neighbours' states, so its weight at the Fermi level can be too high.", "These states are calculated without spin–orbit coupling, which would split Sn 5p."], "structure": {"cell": {"a": 4.498, "b": 4.645, "c": 16.286}, "sites": [["Ca", "1a", 0, 0, 0], ["Ca", "1b", 0, 0.5, 0.4888], ["Ca", "1c", 0.5, 0, 0.1827], ["Ca", "1d", 0.5, 0.5, 0.6933], ["Ni", "1a", 0, 0, 0.7917], ["Sn", "1a", 0, 0, 0.3398], ["Sn", "1a", 0, 0, 0.6387], ["Sn", "1b", 0, 0.5, 0.1581], ["Sn", "1b", 0, 0.5, 0.859], ["Sn", "1c", 0.5, 0, 0.5221], ["Sn", "1c", 0.5, 0, 0.8557], ["Sn", "1d", 0.5, 0.5, 0.0257], ["Sn", "1d", 0.5, 0.5, 0.3265]], "relaxed_in": "r²SCAN", "starting_structure": "a calculated one from the Alexandria database"}, "values": {"filled_shells": {"Ni 3d": {"electrons_per_atom": 9.0, "centre_eV": -2.16, "lower_mark_eV": -3.3, "upper_mark_eV": -1.1}, "Sn 5s": {"electrons_per_atom": 1.6, "centre_eV": -7.09, "lower_mark_eV": -9.3, "upper_mark_eV": -2.8}, "Sn 5p": {"electrons_per_atom": 3.0, "centre_eV": -2.44, "lower_mark_eV": -6.4, "upper_mark_eV": -0.5}}, "states_at_the_fermi_level_per_eV_per_atom": 0.49, "mean_states_per_eV_per_atom_in_ranges_from_the_fermi_level": {"−1.5 to 0 eV": 0.57, "−0.3 to 0 eV": 0.46, "0 to 0.3 eV": 0.52, "0 to 1.5 eV": 0.42}, "shares_at_the_fermi_level_percent": {"Sn 5p": 56, "Ca 3d": 25, "Sn 5s": 8, "Ni 3d": 7, "the rest": 5}, "states_at_the_fermi_level_per_eV_per_atom_of_its_element": {"Ca 3d": 0.39, "Ni 3d": 0.43, "Sn 5s": 0.064, "Sn 5p": 0.45}}, "ground_state": {"method": "r²SCAN", "program": "our DFT code", "energy_above_hull_meV_per_atom": 83, "magnetic_order": "none"}, "notes_on_the_results": {"notes": ["Within 1.5 eV of the Fermi level the density of states, per eV and atom and averaged over about 0.1 eV, is highest (0.69) at −1.00 eV. Within 1.5 eV of the Fermi level it is lowest (0.32) at +1.20 eV."]}, "run_times": {"this_property": ["Our DFT code, r²SCAN single point with density of states, 2 runs (13 atoms, 192 k-points, 840-point k-mesh for the density of states): 66 s to 1.8 min each on 16 vCPUs (AMD EPYC).", "Of these, the runs added for the analysis of the shells (methods run: r²SCAN) used 29 vCPU-minutes.", "Of these, the runs added for the analysis of the Fermi level (methods run: r²SCAN) used 18 vCPU-minutes.", "A calculation may also rest on runs that weren't added for it."]}}